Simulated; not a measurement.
{"formula": "Mg14MnVO16", "space_group": "P4/mmm", "property": "band gap", "method": {"name": "HSE06, without phonons or spin–orbit coupling", "program": "dft", "known_error": "In our tests on 44 magnetic insulators of 3d metals, HSE06 missed the measured gap, mostly an edge of absorption, by 0.7 eV on average, and was usually too wide."}, "notes": ["Excitations within a partly filled d shell can absorb light far below this gap.", "The remaining notes are on the crystal's structure and ground state.", "r²SCAN+U can choose the wrong magnetic order, or give one to a crystal that really has none."], "caution": "The crystal's structure or ground state is in some doubt; see the notes after the results.", "structure": {"cell": {"a": 8.465, "c": 4.233}, "sites": [["Mg", "2e", 0, 0.5, 0.5], ["Mg", "4k", 0.2506, 0.2506, 0.5], ["Mg", "4l", 0.2521, 0, 0], ["Mg", "4n", 0.2492, 0.5, 0], ["Mn", "1b", 0, 0, 0.5], ["V", "1d", 0.5, 0.5, 0.5], ["O", "1a", 0, 0, 0], ["O", "1c", 0.5, 0.5, 0], ["O", "2f", 0, 0.5, 0], ["O", "4j", 0.25, 0.25, 0], ["O", "4m", 0.2568, 0, 0.5], ["O", "4o", 0.2462, 0.5, 0.5]], "relaxed_in": "r²SCAN+U (U = 1.7 eV on Mn and 1 eV on V)", "starting_structure": "a calculated one from the Materials Project"}, "values": {"band_gap_eV": 3.07, "gap_type": null, "least_direct_gap_eV": null, "sizes_of_the_largest_moments_within_atomic_spheres_μB": {"Mn": 4.16, "V": 2.2}}, "ground_state": {"method": "r²SCAN+U", "program": "dft", "energy_above_hull_meV_per_atom": 20, "band_gap_eV": 2.39, "magnetic_order": "antiferromagnetic"}, "notes_on_the_results": {"notes": ["Whether the gap is direct is left open, since the calculated cell, of 64 atoms, is nearly 32 copies of a smaller one, whose bands it folds together.", "The remaining notes are on the crystal's structure and ground state.", "The lowest calculated mixture of competing phases rests on the fitted energy of Mn, with which that metal's compounds are usually off by 0.1 eV for each of its atoms, and seldom by over 0.3. Alloys and other metal-rich compounds of Mn are left out in r²SCAN+U, and one of them might lower the mixture."]}, "run_times": {"this_property": ["HSE06 single point with band energies (64 atoms, 8 k-points, bands at 3 k-points, spin-polarised): 43 s on 32 vCPUs (AMD EPYC)."]}}